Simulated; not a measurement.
{"title": "Cl• breaking the Si–Ge back bond of (*Ge)(*Si)(*SiCl)SiCl, from the Si side, on Si(100)-(2×1), with one Cl on each dimer atom", "sort": "a radical's attack on a back bond", "process": "chemical etching, by neutral molecules or atoms in a vacuum, with no ions, light or solvent", "equation": "(*Ge)(*Si)(*SiCl)SiCl + Cl(g) → (*Si)(*SiCl)SiCl₂ + *Ge•", "notation": "A star marks an atom that is bound to the rest of the solid, a dot a dangling bond, and (g) one molecule or atom in the gas.", "surface": "Si(100)-(2×1), with one Cl on each dimer atom. Ge took the place of one of the Si atoms that bind the reacting atom to the solid.", "molecules": ["Cl, chlorine atom"], "series": [{"series": "A radical breaks one of a surface atom's bonds (the etchant: Cl; the surface: Si(100)-(2×1), with one Cl on each dimer atom; the site: 1; the atom's end groups: Cl; the atom's bonds to the solid: 3; the atom that the radical attacks: the reacting one; the atom's replaced neighbours: 1 Ge; the kind of bond: one to the solid)", "what_changes": "the bond", "here": "to *Ge (a back bond)"}, {"series": "A radical breaks one of a surface atom's bonds (the etchant: Cl; the surface: Si(100)-(2×1), with one Cl on each dimer atom; the site: 1; the atom's end groups: Cl; the atom's bonds to the solid: 3; the atom that the radical attacks: the reacting one; the kind of bond: one to the solid)", "what_changes": "the atom's replaced neighbours, and where an atom has unlike bonds the one that breaks", "here": "1 Ge, bond to *Ge (a back bond)"}, {"series": "A radical breaks one of a surface atom's bonds (the etchant: Cl; the surface: Si(100)-(2×1), with one Cl on each dimer atom; the site: 1; the atom's end groups at first: Cl; the atom that the radical attacks: the reacting one; the atom's replaced neighbours: 1 Ge; the kind of bond: one to the solid; the earlier steps' gas: Cl₂)", "what_changes": "the number of earlier steps on that atom, and where an atom has unlike bonds the one that breaks", "here": "0, (*Ge)(*Si)(*SiCl)SiCl, bond to *Ge (a back bond)"}, {"series": "A radical breaks one of a surface atom's bonds (the etchant: X; the surface: Si(100)-(2×1), with one X on each dimer atom; the site: 1; the bond: to *Ge (a back bond); the atom's end groups: X; the atom's bonds to the solid: 3; the atom that the radical attacks: the reacting one; the atom's replaced neighbours: 1 Ge)", "what_changes": "the halogen X", "here": "Cl"}], "method": {"slab": "The slab was cut from the bulk crystal, with 7 atomic layers and an H-capped back. The lowest 2 layers and their H are held. For this record DFT relaxed all but the 32 held atoms of the slab's 80 (GeSi₅₅H₁₆Cl₈), in a periodic cell of 10.87 by 10.87 Å at 90° (1.18 nm²) that is 27.5 Å high.", "dft": "Plane-wave PAW DFT, with a cutoff of 510 eV (around which the plane waves fade out), a 2×2 mesh of k-points shifted from Γ by 0.5 and 0.5 of a step, Gaussian smearing of 0.01 eV and a dipole correction. Each gas is one molecule in a box, at the same cutoff. Structures were converged on r²SCAN+rVV10's own forces, to 0.03 eV/Å unless a doubt says otherwise, by our optimiser, in which a learned potential only chooses the next point. Each energy is then a single point with a search for lower electronic states, magnetic ones included. The values in HSE06-D3(BJ), rev-vdW-DF2 and RPBE are such single points on r²SCAN+rVV10's structures, and not those methods' own minima or saddles. RPBE has no dispersion term, so can put a state that dispersion binds, as it does a large adsorbed molecule, far too high.", "search": "Paths were searched with the potential PET-MAD (PET-MAD-S 1.6, learned from r²SCAN without spin), with D3(BJ) added. From 1 choice of reacting atoms it relaxed 80 poses with the bonds half made, tried to climb from 2 of them to saddles, and drove the bonds from 26 other starts, and found 15 paths, repeats included. 2 of the lowest paths were then tried in DFT. The record gives one that runs downhill from the gas if there is one, and otherwise the lowest, preferring those without side reactions. Each saddle has a negative curvature in DFT, and was followed down on both sides. A lower path, or another reaction altogether, may exist. Any barrier between the gas and the path's start wasn't searched for in DFT. Beside those counts, a second search from 23 new starts, with another learned potential, offered DFT one further path. The path that is given came from it. Paths that begin after some other reaction were refused. The lowest product was also sought by a second search, from new starts. Products with no other broken bond were also sought from every side of the bond. In a further try DFT led the etchant to the bond along 5 open lines, which PET-MAD had helped to choose. On a line, one of the etchant's atoms was held near points 0.2 Å apart while the rest relaxed roughly, and was then let go. Saddles were sought freely from the humps of any line that ended as asked. Of 5 starts, 1 gave the step's new bonds with no other change, and 4 took the etchant to another atom or bond. On 1 line of the former, the saddle that was found led elsewhere. DFT then repeated 3 refused starts, from this try or the earlier searches, with the same step at any atom that is equivalent by symmetry now counting. That gave no whole path that could be used.", "zero_point_terms": "They are harmonic, from the vibrations of 11 atoms at and around the reacting bonds, with all the others held.", "warnings": "The optimiser's points go through the program's interface for dynamics, which can warn of a trajectory's energy whenever the search jumps to an unrelated structure. A real change of electronic state at a given structure shows against its single point, and is then listed as a doubt."}, "known_errors": ["For five abstractions of H from silanes and germane by H or Br atoms in the gas, whose measured activation energies are 0.03 to 0.22 eV, r²SCAN+rVV10 and HSE06-D3(BJ) gave no barrier, and CCSD(T) on r²SCAN+rVV10's paths was 67% too low, so all missed our mark. The highest step of one atom's removal didn't predict the measured activation energies of eight whole etches of Si and SiO₂, and missed our mark. Three of those, all by halogens or their atoms, had a stage for which no path to a stable product was found, and the other five were off by 0.8 eV on average (about 80%).", "In a random 44 steps with a whole barrier, a harder search from another seed moved that by a mean 0.04 eV (3%), and lowered no highest saddle by over 0.05 eV, but in two it found only a barrier 0.3 or 0.5 eV (5 or 48%) higher. Of eight with a partial or stray path, it lowered one by 1.05 eV (75% of those barriers' mean). Of 11 with no barrier, it gave a saddle in one. ", "Energies are electronic ones, extrapolated to no smearing, with no zero-point, thermal or entropy terms and no spin–orbit coupling. They hold for this slab and coverage, and the slab's size wasn't varied for this case."], "doubts": ["Semilocal DFT spreads an unpaired electron too widely, which usually lowers a radical's barriers, and can remove them.", "Spin–orbit coupling is left out. It lowers a free halogen atom more than a bound one, so energies from the gas are too low, slightly for Cl and most for I.", "Some of these results are doubtful; see the notes after them."], "reacting_bonds": {"mechanism_searched": "The radical binds to the reacting Si atom, and the bond parts. An attack on the bond's other atom is another step.", "site_and_mechanism": "directly", "bonds_to_form": ["Si49–Cl81"], "bonds_to_break": ["Si49–Ge48"]}, "outcome": "Three saddles were found on the path. The etchant first binds elsewhere (Si45–Cl81), so the path includes its moves there and back. One line along which DFT led the etchant ended with the step's bonds made and parted, but only after the etchant had bound to another atom and been led on from there.", "values": [{"quantity": "barrier, from where the etchant first binds", "definition": "The energy of saddle 3 less that of intermediate 2. It's the path's largest rise from a minimum to a later saddle. Each method takes its own largest such value, among the sound states that it calculated, so in RPBE it's from the path's start to saddle 1.", "eV": {"r²SCAN+rVV10": 0.4, "HSE06-D3(BJ)": 0.51, "rev-vdW-DF2": 0.28, "RPBE": 0.33}, "agreement": "The slab's 3 methods with dispersion span 0.23 eV, or 58% of r²SCAN+rVV10's value.", "zero_point_term_to_add_eV": {"r²SCAN+rVV10": -0.02}}, {"quantity": "saddle's energy from the gas", "definition": "The energy of saddle 1 less that of the reactants apart. It's negative where the saddle lies below the gas's level.", "eV": {"HSE06-D3(BJ)": -0.09, "rev-vdW-DF2": -0.31, "RPBE": 0.19}, "zero_point_term_to_add_eV": {"r²SCAN+rVV10": 0.01}}, {"quantity": "reverse barrier, for a part of the step", "definition": "The energy of saddle 1 less that of the path's end. It's the largest such rise on the way back from the path's end.", "eV": {"r²SCAN+rVV10": 1.37, "HSE06-D3(BJ)": 1.37, "rev-vdW-DF2": 1.27, "RPBE": 1.03}, "agreement": "The slab's 3 methods with dispersion span 0.10 eV, or 7% of r²SCAN+rVV10's value.", "zero_point_term_to_add_eV": {"r²SCAN+rVV10": -0.02}}, {"quantity": "largest rise", "definition": "Each method's own largest rise from one state to a later one, between the reactants and the products, among the states that it calculated. In r²SCAN+rVV10 it's from intermediate 2 to saddle 3.", "eV": {"r²SCAN+rVV10": 0.4, "HSE06-D3(BJ)": 0.51, "rev-vdW-DF2": 0.28, "RPBE": 0.33}, "agreement": "The slab's 3 methods with dispersion span 0.23 eV, or 58% of r²SCAN+rVV10's value.", "zero_point_term_to_add_eV": {"r²SCAN+rVV10": -0.02}}, {"quantity": "adsorption energy", "definition": "The energy of the path's start less that of the reactants apart. It's negative where the gas binds, before it reacts. Only places near the reacting sites were searched.", "eV": {"r²SCAN+rVV10": -0.28, "rev-vdW-DF2": -0.41, "RPBE": -0.13}, "zero_point_term_to_add_eV": {"r²SCAN+rVV10": 0.0}}, {"quantity": "reaction energy", "definition": "The energy of the path's end less that of the reactants apart. It's negative where the step releases energy. The product is the minimum in which this path ends, and may not be the lowest.", "eV": {"r²SCAN+rVV10": -1.55, "HSE06-D3(BJ)": -1.46, "rev-vdW-DF2": -1.58, "RPBE": -0.84}, "agreement": "The slab's 3 methods with dispersion agree on the sign, and span 0.12 eV, or 8% of r²SCAN+rVV10's value. RPBE, without dispersion, has the same sign as r²SCAN+rVV10.", "zero_point_term_to_add_eV": {"r²SCAN+rVV10": 0.03}}], "notes": ["A separate search over sites and conformers found no product of this equation alone that lies more than 0.05 eV below this path's.", "HSE06-D3(BJ)'s values are less sure, since the program warned of intermediate 2 (dispersion reference change).", "rev-vdW-DF2's values are less sure, since the program warned of intermediate 2 (changed spin)."], "states": {"about": "All of these are r²SCAN+rVV10's, unless a key names another method. An atom's number is its place in the cell, and a bonded neighbour is any atom within about 1.3 times the sum of the covalent radii, which at a saddle can be a mere contact. Energies count from the surface before the step, with any arriving gas far away. An imaginary wavenumber is from DFT's curvature along a direction that the optimiser's model gave, so its size is a lower limit. Bader's charges are left out where their basins were doubtful, and on a slab with covalent bonds between like atoms, where their signs can mislead. Löwdin's are on another scale, and are too positive by the electrons that their orbitals miss, as their mean shows. Atoms' moments are Hirshfeld's. A slab's gap and edges are those of the whole thin slab at its k-points, surface states and underside included, so they aren't the material's own. Those points omit Γ, so they can overstate even the slab's gap, and serve only to compare states. The dipole is the whole cell's, and is positive where its positive end is on top.", "in_order": [{"state": "the surface before the step", "is": "a minimum", "lengths_Å": {"Si49–Ge48": 2.39}, "bonded_neighbours_Å": {"Ge48": "Si49 2.39, Si56 2.39, Si36 2.40, Si33 2.40", "Si49": "Cl73 2.06, Si41 2.35, Si52 2.42, Ge48 2.39"}, "loewdin_charges_e": {"Ge48": -0.12, "Si49": 0.4, "mean of all atoms": 0.04}, "gap_eV": {"r²SCAN+rVV10": 1.5, "HSE06-D3(BJ)": 1.95}, "band_edges_from_the_vacuum_eV": {"r²SCAN+rVV10": {"highest_filled": -6.19, "lowest_empty": -4.69}, "HSE06-D3(BJ)": {"highest_filled": -6.53, "lowest_empty": -4.58}}, "dipole_e_Å": -0.65}, {"state": "the arriving gas", "is": "an atom of Cl", "bonded_neighbours_Å": {"Cl81": "none"}, "loewdin_charges_e": {"Cl81": 0.01, "mean of all atoms": 0.01}, "moments_muB": {"molecule": 1.0, "Cl81": 1.0}}, {"state": "the path's start", "is": "a minimum", "energy_eV": -0.28, "lengths_Å": {"Si49–Cl81": 4.76, "Si49–Ge48": 2.4}, "bonded_neighbours_Å": {"Ge48": "Si56 2.40, Si49 2.40, Si36 2.40, Si33 2.40", "Si49": "Cl73 2.06, Si41 2.36, Si52 2.42, Ge48 2.40", "Cl81": "none"}, "loewdin_charges_e": {"Ge48": -0.11, "Si49": 0.39, "Cl81": -0.2, "mean of all atoms": 0.04}, "moments_muB": {"cell": 1.0, "Cl81": 0.75}, "gap_eV": {"r²SCAN+rVV10": 0.08, "HSE06-D3(BJ)": 0.38}, "dipole_e_Å": -1.01}, {"state": "saddle 1", "is": "a saddle", "lengths_Å": {"Si49–Cl81": 4.07, "Si49–Ge48": 2.4}, "angles_deg": {"Ge48–Si49–Cl81": 79}, "imaginary_wavenumber_per_cm": 44, "bonded_neighbours_Å": {"Ge48": "Si49 2.40, Si56 2.41, Si33 2.42, Si36 2.42", "Si49": "Cl73 2.07, Si41 2.35, Si52 2.41, Ge48 2.40", "Cl81": "none"}, "loewdin_charges_e": {"Ge48": -0.1, "Si49": 0.37, "Cl81": -0.22, "mean of all atoms": 0.04}, "moments_muB": {"cell": 1.0, "Cl81": 0.7, "Cl73": 0.16}, "gap_eV": {"r²SCAN+rVV10": 0.27, "HSE06-D3(BJ)": 0.84}, "dipole_e_Å": -0.85}, {"state": "intermediate 1", "is": "a minimum", "energy_eV": -1.55, "lengths_Å": {"Si49–Cl81": 3.65, "Si49–Ge48": 2.4}, "other_bonds_since_the_reactants": "Si45–Cl81 formed, and Si38–Si45 parted"}, {"state": "intermediate 2", "is": "a minimum", "energy_eV": -1.55, "lengths_Å": {"Si49–Cl81": 3.65, "Si49–Ge48": 2.4}, "bonded_neighbours_Å": {"Ge48": "Si56 2.40, Si49 2.40, Si36 2.40, Si33 2.43", "Si49": "Cl73 2.05, Si41 2.36, Si52 2.41, Ge48 2.40", "Cl81": "Si45 2.12"}, "loewdin_charges_e": {"Ge48": -0.09, "Si49": 0.4, "Cl81": -0.21, "mean of all atoms": 0.04}, "moments_muB": {"cell": 1.0, "Si38": 0.38}, "gap_eV": {"r²SCAN+rVV10": 0.57, "HSE06-D3(BJ)": 0.87}, "dipole_e_Å": -0.74, "other_bonds_since_the_reactants": "Si45–Cl81 formed, and Si38–Si45 parted"}, {"state": "saddle 2", "is": "a saddle", "energy_eV": -1.25, "lengths_Å": {"Si49–Cl81": 3.43, "Si49–Ge48": 2.41}, "angles_deg": {"Ge48–Si49–Cl81": 46}, "imaginary_wavenumber_per_cm": 85, "bonded_neighbours_Å": {"Ge48": "Si56 2.41, Si49 2.41, Si33 2.47, Si36 2.65, Cl81 2.47", "Si49": "Cl73 2.05, Si41 2.36, Si52 2.40, Ge48 2.41", "Cl81": "Ge48 2.47, Si45 2.64"}, "loewdin_charges_e": {"Ge48": 0.04, "Si49": 0.4, "Cl81": -0.27, "mean of all atoms": 0.04}, "gap_eV": {"r²SCAN+rVV10": 0.0, "HSE06-D3(BJ)": 0.0}, "dipole_e_Å": -0.8, "other_bonds_since_the_reactants": "Si45–Cl81 formed"}, {"state": "intermediate 3", "is": "a minimum", "energy_eV": -1.34, "lengths_Å": {"Si49–Cl81": 3.42, "Si49–Ge48": 2.42}, "other_bonds_since_the_reactants": "Ge48–Cl81 formed"}, {"state": "intermediate 4", "is": "a minimum", "energy_eV": -1.34, "lengths_Å": {"Si49–Cl81": 3.41, "Si49–Ge48": 2.42}, "other_bonds_since_the_reactants": "Ge48–Cl81 formed"}, {"state": "saddle 3", "is": "a saddle", "energy_eV": -1.14, "lengths_Å": {"Si49–Cl81": 2.72, "Si49–Ge48": 2.54}, "angles_deg": {"Ge48–Si49–Cl81": 57}, "imaginary_wavenumber_per_cm": 92, "bonded_neighbours_Å": {"Ge48": "Si56 2.40, Si33 2.43, Si36 2.52, Si49 2.54, Cl81 2.50", "Si49": "Cl73 2.06, Cl81 2.72, Si41 2.37, Si52 2.42, Ge48 2.54", "Cl81": "Ge48 2.50, Si49 2.72"}, "loewdin_charges_e": {"Ge48": 0.03, "Si49": 0.46, "Cl81": -0.28, "mean of all atoms": 0.04}, "moments_muB": {"cell": 1.0, "Cl81": 0.22, "Si36": 0.14, "Ge48": 0.13, "Si49": 0.12}, "gap_eV": {"r²SCAN+rVV10": 0.42, "HSE06-D3(BJ)": 0.79}, "dipole_e_Å": -0.72}, {"state": "the path's end", "is": "a minimum", "energy_eV": -1.55, "lengths_Å": {"Si49–Cl81": 2.07, "Si49–Ge48": 3.2}, "bonded_neighbours_Å": {"Ge48": "Si36 2.37, Si33 2.38, Si56 2.39", "Si49": "Cl81 2.07, Cl73 2.08, Si41 2.39, Si52 2.42", "Cl81": "Si49 2.07"}, "loewdin_charges_e": {"Ge48": -0.08, "Si49": 0.6, "Cl81": -0.17, "mean of all atoms": 0.04}, "moments_muB": {"cell": -1.0, "Ge48": -0.41}, "gap_eV": {"r²SCAN+rVV10": 0.61, "HSE06-D3(BJ)": 0.96}, "dipole_e_Å": -0.66}]}, "structures": {"about": "Positions in Å of the reacting groups and the atoms that hold them, with the vacuum along +z. The minima and saddles are r²SCAN+rVV10's. The slab is periodic in its plane, so two bonded atoms may be printed a cell apart.", "the path's start": "Si33 -0.02 5.46 12.46; Si36 2.73 2.71 12.25; Si41 4.15 6.74 13.73; Si45 -1.43 6.87 13.72; Ge48 1.41 4.02 13.76; Si49 3.26 4.94 14.97; Si52 4.95 3.21 14.95; Si56 0.49 2.17 14.98; Cl73 2.85 5.50 16.91; Cl81 0.74 5.40 18.98", "saddle 1": "Si33 -0.01 5.45 12.50; Si36 2.71 2.73 12.27; Si41 4.16 6.74 13.72; Si45 -1.42 6.88 13.77; Ge48 1.39 4.02 13.85; Si49 3.31 4.94 14.97; Si52 4.97 3.19 14.93; Si56 0.49 2.10 14.99; Cl73 3.05 5.49 16.95; Cl81 0.48 5.32 17.87", "saddle 2": "Si33 -0.02 5.45 12.43; Si36 2.72 2.72 12.26; Si41 4.15 6.72 13.73; Si45 -1.36 6.80 13.91; Ge48 1.32 4.12 14.02; Si49 3.36 4.92 15.03; Si52 5.00 3.17 14.93; Si56 0.51 2.08 15.03; Cl73 3.14 5.40 17.01; Cl81 0.03 5.41 15.68", "saddle 3": "Si33 -0.03 5.44 12.45; Si36 2.76 2.73 12.26; Si41 4.15 6.70 13.77; Si45 -1.41 6.87 13.76; Ge48 1.37 4.06 13.87; Si49 3.42 4.90 15.11; Si52 5.04 3.12 14.92; Si56 0.48 2.14 15.01; Cl73 3.63 5.24 17.13; Cl81 0.90 5.79 15.61", "the path's end": "Si33 -0.04 5.46 12.44; Si36 2.74 2.70 12.20; Si41 4.17 6.72 13.83; Si45 -1.44 6.87 13.72; Ge48 1.37 3.97 13.66; Si49 3.71 5.10 15.53; Si52 4.96 3.10 14.98; Si56 0.48 2.18 14.95; Cl73 4.92 5.50 17.18; Cl81 1.85 5.34 16.42"}, "notes_on_the_results": {"doubts": ["By intermediate 1, Si38–Si45 parted too. The equation doesn't show that, and the energies include it.", "A lower electronic state turned up at intermediate 2 and intermediate 3, and was relaxed there. The path itself was followed in a higher one.", "In saddle 2 the total moment doesn't fit the number of electrons, since levels are partly filled over the k-points. That is no true spin state of one reacting site.", "At saddle 1 none of the step's own bonds is clearly forming or breaking: each is either well beyond a bond's length or little changed by the unstable mode, in which Cl81 moves most. So it's either a very loose saddle or that of another motion on the way, such as a group's turning. Values that rest on it are this path's, and a better path may lie lower."]}, "run_times": ["r²SCAN+rVV10 relaxation, with the learned potential PET-MAD choosing the steps, 9 runs (80 to 81 atoms): 46 to 837 s each on 16 vCPUs (AMD EPYC, Intel Xeon).", "r²SCAN+rVV10 single point, with a search for lower electronic states, 18 runs (80 to 81 atoms): 81 to 371 s each on 16 vCPUs (AMD EPYC, Intel Xeon, Intel Xeon 6975P-C, Intel Xeon Platinum 8488C).", "search for the step's paths with the learned potential PET-MAD and D3(BJ) (81 atoms): 1,351 s on 16 vCPUs (Intel Xeon).", "starts for a second search with the learned potential PET-MAD and D3(BJ) (81 atoms): 148 s on 8 vCPUs (AMD EPYC).", "searches for saddles and their ends with a learned potential, and not DFT (81 atoms): 151 s on one shared H100.", "single points on a second search's paths with the learned potential PET-MAD and D3(BJ) (81 atoms): 31 s on 4 vCPUs (AMD EPYC).", "r²SCAN+rVV10 relaxation of a molecule in the DFT code, with the learned potential PET-MAD choosing the steps (1 atoms): 75 s on 8 vCPUs (AMD EPYC).", "r²SCAN+rVV10 single point of a molecule in the DFT code, with a search for lower electronic states (1 atoms): 127 s on 8 vCPUs (AMD EPYC).", "r²SCAN+rVV10 search for saddles and their ends in the DFT code, with the learned potential PET-MAD choosing the steps, 2 runs (81 atoms): 4,403 to 4,743 s each on 16 vCPUs (AMD EPYC, Intel Xeon).", "search for the lowest product with the learned potential PET-MAD and D3(BJ) (81 atoms): 173 s on 16 vCPUs (AMD EPYC).", "first guesses at the step's saddles with the learned potential PET-MAD and D3(BJ) (81 atoms): 205 s on 16 vCPUs (AMD EPYC).", "relaxations with a learned potential, and not DFT (81 atoms): 16 s on one shared H100.", "checks of the proposed structures with the learned potential PET-MAD and D3(BJ) (81 atoms): 13 s on 8 vCPUs (AMD EPYC).", "rev-vdW-DF2 single point of a molecule in the DFT code, with a search for lower electronic states (1 atoms): 102 s on 8 vCPUs (AMD EPYC).", "RPBE single point of a molecule in the DFT code, with a search for lower electronic states (1 atoms): 35 s on 8 vCPUs (AMD EPYC).", "HSE06-D3(BJ) single point of a molecule in the DFT code, with a search for lower electronic states (1 atoms): 33 s on 8 vCPUs (AMD EPYC).", "rev-vdW-DF2 single point, with a search for lower electronic states (80 atoms): 45 s on 16 vCPUs (AMD EPYC).", "RPBE single point, with a search for lower electronic states (80 atoms): 37 s on 16 vCPUs (AMD EPYC).", "HSE06-D3(BJ) single point, with a search for lower electronic states (80 atoms): 14 s on one H100.", "rev-vdW-DF2 single points on 6 structures in the DFT code, with a search for lower electronic states (81 atoms): 1,138 s on 16 vCPUs (Intel Xeon).", "RPBE single points on 6 structures in the DFT code, with a search for lower electronic states (81 atoms): 569 s on 16 vCPUs (AMD EPYC).", "HSE06-D3(BJ) single points on 6 structures in the DFT code, with a search for lower electronic states (81 atoms): 111 s on one H100.", "r²SCAN+rVV10 force constants by finite differences in the DFT code, 7 runs (80 to 81 atoms): 936 to 2,061 s each on 16 vCPUs (AMD EPYC 9755, Intel Xeon 6975P-C).", "r²SCAN+rVV10 force constants by finite differences in the DFT code (1 atoms): 80 s on 8 vCPUs (AMD EPYC).", "search for open lines to the bond with the learned potential PET-MAD and D3(BJ) (81 atoms): 503 s on 16 vCPUs (Intel Xeon).", "r²SCAN+rVV10 search for a direct attack in the DFT code, with the learned potential PET-MAD choosing the steps, 8 runs (81 atoms): 720 to 5,684 s each on 16 vCPUs (AMD EPYC, Intel Xeon).", "search for an intact product with the learned potential PET-MAD and D3(BJ) (81 atoms): 358 s on 16 vCPUs (AMD EPYC)."]}